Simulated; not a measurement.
{"formula": "Zr6Fe2Ir", "space_group": "Immm", "property": "Bader charges", "method": {"name": "r²SCAN, with Bader's analysis of the density", "program": "our DFT code", "known_error": "In our tests on over 100 crystals, our DFT code's and VASP's mean charges of an element differed by 0.01 e in the median, and by about 0.3 e at most, in perchlorates, where our DFT code's match a calculation with all the electrons."}, "notes": ["Sites are numbered by element in the order of the structure's list, and are given only where an element's atoms differ by 0.05 e or more.", "A Bader charge is not an oxidation state: in a salt it's usually smaller, and in an alloy it also counts how the atoms share the space.", "Our own script averages the atoms' charges, and gives any maximum of the density on a bond between two like atoms of a non-metal or metalloid to those atoms.", "Electrons between the atoms, as in an electride, count as an atom's unless the density has a maximum there.", "The values leave out spin–orbit coupling.", "The remaining notes are on the crystal's structure and ground state.", "r²SCAN puts the magnetic metals Cr, Fe and Co too low in energy beside many of their compounds, so one that has been made can seem unstable, most of all where that element is among its competing phases.", "r²SCAN can give a metal moments that are too large, or that the real one lacks, and can choose the wrong order."], "values": {"mean_charges_e": {"Zr": 1.05, "Fe": -1.73, "Ir": -2.81}, "charges_of_unlike_sites_e": {"Zr1": 1.0, "Zr2": 1.03, "Zr3": 1.12, "Fe1": -1.7, "Fe2": -1.76, "Ir1": -2.97, "Ir2": -2.64}, "mean_basin_volumes_Å3": {"Zr": 17.2, "Fe": 19.5, "Ir": 30.7}}, "structure": {"cell": {"a": 8.825, "b": 8.78, "c": 8.917}, "sites": [["Zr", "8l", 0, 0.3083, 0.2473], ["Zr", "8m", 0.1972, 0, 0.1716], ["Zr", "8n", 0.2731, 0.3159, 0], ["Fe", "4g", 0, 0.1572, 0], ["Fe", "4i", 0, 0, 0.3824], ["Ir", "2b", 0, 0.5, 0.5], ["Ir", "2d", 0.5, 0, 0.5]], "relaxed_in": "r²SCAN", "starting_structure": "a calculated one from the Alexandria database"}, "ground_state": {"method": "r²SCAN", "program": "our DFT code", "energy_above_hull_meV_per_atom": 105, "magnetic_order": "antiferromagnetic"}, "run_times": {"this_property": ["Our DFT code, r²SCAN single point with Bader charges (36 atoms, 128 k-points, spin-polarised): 3.3 min on 16 vCPUs (Intel Xeon)."]}}